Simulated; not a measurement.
{"formula": "KNaMg2Si4O10F2", "space_group": "C2/m", "property": "refractive index and optical absorption", "method": {"name": "r²SCAN by independent particles, moved to HSE06's gap, without excitons, local fields, phonons or spin–orbit coupling", "program": "dft", "known_error": "In our tests on 54 crystals with direct gaps over 1.2 eV, it missed the refractive index measured below the gap by 3% on average, while Abbe numbers were about a quarter too high, and absorption near the edge was often only half the measured."}, "notes": ["The onsets share the error of HSE06's gap. In our tests on 19 crystals other than halides to which it gave over 6 eV, HSE06 missed the measured gap, mostly an edge of absorption, by 0.65 eV on average, and was usually too narrow.", "The remaining notes are on the crystal's structure and ground state.", "The gap in r²SCAN is typically 20 to 30% too narrow, by our tests."], "values": {"refractive_index_at_long_wavelengths": 1.53, "electronic_permittivity": 2.33, "refractive_index_at_589_nm": 1.53, "refractive_index_at_589_nm_by_polarisation": {"along b": 1.53, "at 5° from a": 1.53, "nearly perpendicular to the ab plane": 1.54}, "birefringence_at_long_wavelengths": 0.011, "birefringence_at_589_nm": 0.011, "abbe_number": 89, "onset_of_direct_absorption_at_1_per_μm_eV": 7.44, "onset_above_band_gap_eV": 0.17, "onset_of_direct_absorption_at_10_per_μm_eV": 9.1, "direct_absorption_at_589_nm_per_μm": 0, "efficiency_of_an_ideal_solar_cell_0.5_μm_thick_by_direct_absorption_percent": 0.0}, "structure": {"cell": {"a": 5.291, "b": 9.079, "c": 10.238, "beta": 101.25}, "sites": [["K", "2a", 0, 0, 0], ["Na", "2d", 0, 0.5, 0.5], ["Mg", "4h", 0, 0.1659, 0.5], ["Si", "8j", 0.0816, 0.33, 0.2259], ["O", "4i", 0.447, 0, 0.8307], ["O", "8j", 0.1407, 0.3187, 0.3833], ["O", "8j", 0.1909, 0.2473, 0.8403], ["F", "4i", 0.0945, 0, 0.3913]], "relaxed_in": "r²SCAN", "starting_structure": "a calculated one from the Materials Project"}, "ground_state": {"method": "r²SCAN", "program": "dft", "energy_above_hull_meV_per_atom": 0, "magnetic_order": "none"}, "notes_on_the_results": {"notes": ["Every transition is moved up by 1.12 eV, which makes the least direct gap 7.27 eV, as in HSE06. That is also its band gap.", "The transition across r²SCAN's least direct gap, at Γ, is weak: its Kane energy 2|p|²/m is 0.83 eV, as a mean over polarisations. The first transition at that point whose mean Kane energy is 1 eV or more lies 1.17 eV higher.", "Some polarisation reaches 1 per μm at 7.30 eV, and at 8.32 eV all of them do, a spread of 1.02 eV. The first polarisation lies along a and the last perpendicular to the ab plane, 88° apart.", "Up to 14 eV, the mean ε₂, smoothed, has a peak of 2.6 at 12.6 eV."]}, "run_times": {"this_property": ["HSE06 single point with band energies (20 atoms, 24 k-points, bands at 2 k-points): 22 s on 16 vCPUs (AMD EPYC).", "r²SCAN single point with independent-particle optics, 2 runs (20 atoms, 75 k-points): 21 s (1 k-point for the optics, 39 empty bands) and 4.7 min (59 empty bands) on 4 vCPUs (AMD EPYC).", "Together these used 26 vCPU-minutes."]}}